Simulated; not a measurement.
{"formula": "InAl2Sb3", "space_group": "Cc", "property": "point defect", "of": {"defect": "Mg on In's site"}, "method": {"name": "r²SCAN+rVV10 supercell at one k-point, searched from several starting structures in PBEsol, corrected for its size, and set against HSE06's band edges", "program": "VASP 6.6.1, with our DFT code for the band edges and the permittivity, and pydefect 0.10.1 for the correction", "known_error": "Twenty-four acceptors' levels were 0.26 eV from measured ones on average, and mostly too deep; formation energies were 0.5 eV off for Schottky and Frenkel pairs, nearly all in halides, and a like calculation of neutral oxygen vacancies was 0.8 eV off."}, "notes": ["Charges from +1 to −1 were calculated, in a supercell of 48 atoms whose images lie 11.7 Å apart. There, at one mean-value k-point, away from Γ, VASP relaxed eight defect structures with PBEsol, and then, with r²SCAN+rVV10, the best at each charge that the defect held. A relaxation stops, often at its first step in the second functional, once it is predicted to gain under 4 meV more in the first or 8 meV in the second, and that gain is counted. One that runs out of steps may have up to 50 meV left. The size correction (after Kumagai and Oba) uses a static permittivity of 12.8 to 12.9 by axis.", "Only the nearest neighbours are listed, so longer bonds may be left out.", "The remaining notes are on the crystal's structure and ground state.", "The gap in r²SCAN+rVV10 is typically 20 to 30% too narrow, by our tests.", "With spin–orbit coupling a gap in r²SCAN+rVV10 is usually too narrow, so it needn't be nearer the real one than the gap without."], "structure": {"cell": {"a": 7.675, "b": 13.308, "c": 7.675, "beta": 109.31}, "sites": [["In", "4a", 0, 0.0856, 0], ["Al", "4a", 0.0003, 0.253, 0.5006], ["Al", "4a", 0.0006, 0.4171, 1.0001], ["Sb", "4a", 0.1111, 0.4177, 0.3686], ["Sb", "4a", 0.1311, 0.2583, 0.8701], ["Sb", "4a", 0.1344, 0.0909, 0.3869]], "relaxed_in": "r²SCAN+rVV10", "starting_structure": "a calculated one from the Alexandria database"}, "values": {"host_band_gap_eV": 1.62, "stable_charges": [0, -1], "transition_levels": [{"charges": "0/-1", "above_valence_band_eV": 0.03, "below_conduction_band_eV": 1.59, "kind": "shallow acceptor"}], "formation_energy_with_fermi_level_at_valence_band_top_eV": {"0": 0.86, "-1": 0.89}, "formation_energy_with_fermi_level_in_mid_gap_eV": 0.08, "growth_for_these_energies": {"favours_the_defect": "most", "chemical_potentials_from_elements_at_0_K_eV": {"Mg": -0.82, "In": -0.41}, "in_equilibrium_with": ["elemental Sb", "solid AlSb from the Materials Project", "solid InAlSb₂ from Alexandria", "solid Mg₃Sb₂ from the Materials Project"]}}, "ground_state": {"method": "r²SCAN+rVV10", "program": "our DFT code", "energy_above_hull_meV_per_atom": 1, "magnetic_order": "none"}, "notes_on_the_results": {"notes": ["Aligned by the mean electrostatic potential, HSE06's valence-band top lies 0.18 eV below r²SCAN+rVV10's, and its conduction-band bottom 0.12 eV above r²SCAN+rVV10's, whose gap is 1.32 eV with the supercell's settings. These values leave out spin–orbit coupling, which narrows the ground state's gap by 0.21 eV. Unless it is said below, a deep level stays put while those edges move, so its depth changes by that edge's shift.", "The level (0/−1) is shallow: no deeper state of its hole was found by a search that began in PBEsol, and a hydrogen-like model with a calculated band mass of 0.35 free-electron masses binds it by roughly 0.029 eV.", "At a charge of −1, it has 4 Sb at 2.76 Å, where In had 4 Sb at 2.81 Å.", "These energies put the crystal 1 meV per atom above its competing phases of other formulas, which is within the functional's error, so it is taken as level with them, which narrows the chemical potentials' range or fixes them.", "With the Fermi level less than 0.73 eV below the conduction-band bottom its energy is below zero, so it would form until it had pushed the Fermi level back."]}, "run_times": {"this_property": ["Our DFT code, r²SCAN single point, 2 runs (12 atoms): 11 s (3×3×3 k-mesh) and 29 s (5×5×5 k-mesh) on 4 vCPUs (AMD EPYC).", "Our DFT code, r²SCAN single point with band energies (12 atoms, 3×3×3 k-mesh, bands at 72 k-points): 20 s on 16 vCPUs (AMD EPYC).", "Our DFT code, r²SCAN single point with band energies, 3 runs (12 atoms): from 13 s (3×3×3 k-mesh, bands at 8 k-points) to 20 s (4×4×4 k-mesh, bands at 4 k-points) on 4 vCPUs (AMD EPYC), summing to 53 s.", "Our DFT code, HSE06 single point with band energies (12 atoms, 36 k-points, bands at 2 k-points): 2.5 min on 16 vCPUs (AMD EPYC).", "Our DFT code, r²SCAN DFPT Γ-point phonons, permittivity and Born charges with their ground state (12 atoms, 4×4×4 k-mesh, 6×6×6 k-mesh for the density and further k-points of its own for the field's response): 7.3 min on 16 vCPUs (AMD EPYC).", "pydefect, finite-size charge corrections, 7 runs: 2 to 3 s each on 4 vCPUs (AMD EPYC), summing to 15 s.", "Its runs, timed or not, include those on the perfect crystal, and any on an element, but not those behind its hull of competing phases."]}}